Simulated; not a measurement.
{"material": "Pd2In", "structure_type": "space group Pnma", "space_group": "Pnma (62)", "method": "Plane-wave PAW DFT, on a perfect, fully ordered crystal. r²SCAN, PBEsol and RPBE each relaxed it at 0 K within its space group, and searched its primitive cell for a lower electronic or magnetic state. Each keeps its own lattice. The main method is r²SCAN, whose lattice and moments any further method takes, with no such search. Spin–orbit coupling is left out unless it's named. Each film or square line is a flawless single crystal at 295 K, with the bulk's bands, and with walls that are assumed to scatter every electron diffusely. Grain boundaries, liners, surface states and confinement are left out, so the narrowest widths only show that model's limit. It's solved in the relaxation-time approximation, in which each state takes the transport time of the nearest patch of the Fermi surface in the bulk's full Boltzmann solution for scattering by phonons. A mean is over 192 evenly spread orientations, as for long grains in series.", "lab_check": "This model passed its lab check on elemental metals' films. With diffuse faces the main method differed from 16 measured rises in resistivity of thin single-crystal films, of 6 elemental metals and nearly all from one laboratory, by 39% on average (12 too low), where our limit for passing is 50%, and gave about half of the one magnet's. It differed from 12 less certain values by a factor of 1.5 on average. An earlier study of this model missed a stricter limit on more films. Lines are unchecked. No compound has a firm check.", "conventional_cell_by_method": {"r²SCAN": {"a_A": 5.6613, "b_A": 4.2276, "c_A": 8.2858}, "PBEsol": {"a_A": 5.6242, "b_A": 4.179, "c_A": 8.2518}, "RPBE": {"a_A": 5.7823, "b_A": 4.3023, "c_A": 8.4587}}, "primitive_cell_in_r²SCAN": {"vectors_A": [[5.6613, 0.0, 0.0], [0.0, 4.2276, 0.0], [0.0, 0.0, 8.2858]], "fractional_sites": [["Pd", 0.0689, 0.25, 0.2302], ["Pd", 0.4311, 0.75, 0.7302], ["Pd", 0.9311, 0.75, 0.7698], ["Pd", 0.5689, 0.25, 0.2698], ["Pd", 0.1571, 0.25, 0.5721], ["Pd", 0.3429, 0.75, 0.0721], ["Pd", 0.8429, 0.75, 0.4279], ["Pd", 0.6571, 0.25, 0.9279], ["In", 0.1767, 0.25, 0.8999], ["In", 0.3233, 0.75, 0.3999], ["In", 0.8233, 0.75, 0.1001], ["In", 0.6767, 0.25, 0.6001]]}, "largest_difference_from_a_fuller_solution_on_the_Cartesian_axes_at_5_to_20_nm_percent": {"r²SCAN": 1.5, "PBEsol": 1.2, "RPBE": 1.5, "r²SCAN with spin–orbit coupling": 1.7}, "widths_nm": [2, 3, 4, 5, 7, 10, 15, 20, 30, 50], "mean_resistivity_uohm_cm": {"r²SCAN": {"bulk": 13.4, "film": [47.6, 37.5, 32.1, 28.7, 24.6, 21.4, 18.7, 17.4, 16.0, 14.9], "line": [89.9, 65.1, 52.5, 44.8, 36.0, 29.2, 23.8, 21.1, 18.4, 16.3]}, "PBEsol": {"bulk": 14.2, "film": [50.0, 39.5, 33.9, 30.3, 26.0, 22.6, 19.8, 18.4, 16.9, 15.8], "line": [93.8, 68.0, 54.9, 47.0, 37.8, 30.7, 25.2, 22.3, 19.5, 17.3]}, "RPBE": {"bulk": 16.2, "film": [54.3, 43.0, 37.0, 33.2, 28.6, 25.0, 22.0, 20.5, 19.0, 17.8], "line": [100.0, 73.1, 59.2, 50.7, 41.0, 33.5, 27.6, 24.7, 21.7, 19.4]}, "r²SCAN with spin–orbit coupling": {"bulk": 14.1, "film": [49.3, 39.0, 33.4, 29.9, 25.7, 22.3, 19.6, 18.2, 16.8, 15.6], "line": [92.6, 67.1, 54.2, 46.4, 37.3, 30.3, 24.8, 22.1, 19.3, 17.1]}}, "least_and_most_of_the_orientations_tried_in_r²SCAN_uohm_cm": {"film": {"5 nm": [11.8, 56.8], "10 nm": [9.71, 40.6], "20 nm": [8.52, 31.7]}, "line": {"5 nm": [19.7, 85.6], "10 nm": [13.5, 54.5], "20 nm": [10.3, 38.4]}}, "by_top_face_in_r²SCAN_uohm_cm": {"(001), with the current along [010]": {"film": {"5 nm": 20.8, "10 nm": 15.5, "20 nm": 12.6}, "line": {"5 nm": 28.3, "10 nm": 19.1, "20 nm": 14.4}}, "(001), with the current at right angles to [010]": {"film": {"5 nm": 56.8, "10 nm": 40.6, "20 nm": 31.7}, "line": {"5 nm": 85.6, "10 nm": 54.5, "20 nm": 38.4}}, "(100), with the current along [010]": {"film": {"5 nm": 18.6, "10 nm": 14.2, "20 nm": 11.9}, "line": {"5 nm": 28.3, "10 nm": 19.1, "20 nm": 14.4}}, "(100), with the current at right angles to [010]": {"film": {"5 nm": 15.5, "10 nm": 11.3, "20 nm": 9.12}, "line": {"5 nm": 19.7, "10 nm": 13.5, "20 nm": 10.3}}, "(010), with the current along [100]": {"film": {"5 nm": 48.3, "10 nm": 36.0, "20 nm": 29.3}, "line": {"5 nm": 85.6, "10 nm": 54.4, "20 nm": 38.4}}, "(010), with the current at right angles to [100]": {"film": {"5 nm": 11.8, "10 nm": 9.71, "20 nm": 8.52}, "line": {"5 nm": 19.7, "10 nm": 13.5, "20 nm": 10.3}}, "(110), with the current along [1-10]": {"film": {"5 nm": 35.3, "10 nm": 27.3, "20 nm": 22.8}, "line": {"5 nm": 64.2, "10 nm": 41.1, "20 nm": 29.4}}, "(110), with the current at right angles to [1-10]": {"film": {"5 nm": 12.8, "10 nm": 10.2, "20 nm": 8.72}, "line": {"5 nm": 19.9, "10 nm": 13.6, "20 nm": 10.3}}, "(101), with the current along [010]": {"film": {"5 nm": 17.8, "10 nm": 14.0, "20 nm": 11.9}, "line": {"5 nm": 28.1, "10 nm": 18.9, "20 nm": 14.3}}, "(101), with the current at right angles to [010]": {"film": {"5 nm": 23.6, "10 nm": 18.2, "20 nm": 15.2}, "line": {"5 nm": 37.3, "10 nm": 24.8, "20 nm": 18.3}}, "(011), with the current along [100]": {"film": {"5 nm": 51.9, "10 nm": 38.0, "20 nm": 30.3}, "line": {"5 nm": 85.5, "10 nm": 54.4, "20 nm": 38.3}}, "(011), with the current at right angles to [100]": {"film": {"5 nm": 21.4, "10 nm": 14.8, "20 nm": 11.2}, "line": {"5 nm": 30.3, "10 nm": 18.8, "20 nm": 13.0}}, "(111), with the current along [1-10]": {"film": {"5 nm": 38.9, "10 nm": 28.9, "20 nm": 23.4}, "line": {"5 nm": 64.4, "10 nm": 41.3, "20 nm": 29.5}}, "(111), with the current at right angles to [1-10]": {"film": {"5 nm": 19.3, "10 nm": 14.0, "20 nm": 11.1}, "line": {"5 nm": 27.6, "10 nm": 17.8, "20 nm": 12.9}}}, "mean_resistivity_of_a_10_nm_line": {"range_across_methods_as_percent_of_their_mean": 14.0, "over_copper's_in_the_same_functional": {"r²SCAN": 3.59, "PBEsol": 3.83, "RPBE": 3.86, "r²SCAN with spin–orbit coupling": 3.73}}, "mean_resistivity_of_a_5_nm_line": {"range_across_methods_as_percent_of_their_mean": 13.0, "over_copper's_in_the_same_functional": {"r²SCAN": 3.09, "PBEsol": 3.27, "RPBE": 3.29, "r²SCAN with spin–orbit coupling": 3.19}}, "run_times": ["r²SCAN relaxation of the crystal, with a search for lower electronic states, in the DFT code (12 atoms): 150 s on 32 vCPUs (AMD EPYC).", "PBEsol relaxation of the crystal, with a search for lower electronic states, in the DFT code (12 atoms): 194 s on 32 vCPUs (AMD EPYC 9755).", "RPBE relaxation of the crystal, with a search for lower electronic states, in the DFT code (12 atoms): 267 s on 32 vCPUs (Intel Xeon).", "r²SCAN phonons and phonon-limited resistivity, in the DFT code (12 atoms): 217 s on one H100.", "PBEsol phonons and phonon-limited resistivity, in the DFT code (12 atoms): 2,533 s on 32 vCPUs (Intel Xeon).", "RPBE phonons and phonon-limited resistivity, in the DFT code (12 atoms): 133 s on one H100.", "r²SCAN with spin–orbit coupling phonons and phonon-limited resistivity, in the DFT code, in which at least one calculation stopped for want of memory: 37,660 s on 32 vCPUs (Intel Xeon).", "r²SCAN with spin–orbit coupling phonons and phonon-limited resistivity, in the DFT code (12 atoms): 1,790 s on one H100."]}